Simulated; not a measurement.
{"formula": "Cu2CdSiTeS3", "space_group": "Cm", "property": "piezoelectric response", "method": {"name": "r²SCAN, from the Berry phases and stresses of strained cells, the Born charges and the vibrations at Γ, at 0 K", "program": "dft", "known_error": "In our tests of r²SCAN on three crystals like wurtzite, d₃₃ was 2 to 20% from the measured one, and a soft crystal's coefficients, or those whose electrons' and atoms' parts largely cancel, can be much further off."}, "notes": ["The coefficients are the independent ones of one domain, in Voigt's notation, with x along a and y in the plane of a and b. e is for a held strain, and d for a free crystal. Both change sign in the inverted crystal.", "The values leave out spin–orbit coupling.", "The remaining notes are on the crystal's structure and ground state.", "r²SCAN puts Cu's and Ag's filled d levels too high, so such a compound's gap is typically 0.6 to 1.1 eV too narrow, and can close."], "structure": {"cell": {"a": 7.997, "b": 7.938, "c": 6.551, "beta": 125.76}, "sites": [["Cu", "4b", 0, 0.2243, 0], ["Cd", "2a", 0.4897, 0, 0.4568], ["Si", "2a", 0.9613, 0, 0.4619], ["Te", "2a", 0.3454, 0, 0.7517], ["S", "2a", 0.8821, 0, 0.7249], ["S", "4b", 0.3495, 0.2834, 0.2149]], "relaxed_in": "r²SCAN", "starting_structure": "a calculated one from the Open Quantum Materials Database"}, "values": {"largest_longitudinal_e_C_per_m2": 0.36, "largest_longitudinal_d_pC_per_N": 5.3, "largest_shear_d_pC_per_N": 7.9, "size_of_hydrostatic_d_pC_per_N": 1.3, "largest_longitudinal_g_mV_m_per_N": 57.5, "largest_thickness_coupling_k2_percent": 1.1, "largest_shear_thickness_coupling_k2_percent": 2.0, "largest_clamped_film_e31f_C_per_m2": 0.29, "largest_harvesting_figure_GPa": 0.88, "e_C_per_m2": {"e11": -0.04, "e12": -0.06, "e13": -0.12, "e15": 0.26, "e24": -0.23, "e26": -0.04, "e31": 0.1, "e32": -0.14, "e33": 0.12, "e35": -0.06}, "d_pC_per_N": {"d11": 0.4, "d12": 0.6, "d13": -2.2, "d15": 7.0, "d24": -6.2, "d26": -2.6, "d31": 0.3, "d32": -3.3, "d33": 3.5, "d35": -1.8}, "elastic_constants_GPa": {"C11": 124, "C12": 40.2, "C13": 56.7, "C22": 115, "C23": 62.5, "C33": 88.9, "C44": 38.6, "C55": 37.8, "C66": 18.0, "C15": 0.5, "C25": -1.0, "C35": 1.5, "C46": -1.6}}, "ground_state": {"method": "r²SCAN", "program": "dft", "energy_above_hull_meV_per_atom": 58, "magnetic_order": "none"}, "notes_on_the_results": {"notes": ["The longitudinal e is largest in size along (x, y, z) = (−0.73, 0.00, 0.68), at +0.36 C/m². Of that, −0.60 comes from the electrons with the atoms held, and +0.96 from the atoms' shifts.", "A plate's most nearly longitudinal thickness vibration has a coupling k² of up to 1.1%, with the plate's normal along (x, y, z) = (−0.68, 0.00, 0.73). Along it, the static permittivity with the cell held is 10.4, and the stiffness against stretching is 116 GPa. A shear thickness vibration's k² is up to 2.0%, with the normal along (x, y, z) = (−0.99, 0.00, 0.14). Its motion is along (x, y, z) = (0.15, 0.00, 0.99), with an e of 0.27 C/m² in size and a stiffness at zero field of 36.6 GPa. The static permittivity along that normal is 10.9.", "In a film that its substrate holds in the plane, the transverse coefficient e₃₁,f, which is the charge on its faces for a stretch in the plane, is up to 0.29 C/m² in size, with the film's normal along (x, y, z) = (0.00, 0.80, 0.59). With that normal, e₃₁,f is +0.29 C/m² for a stretch along (x, y, z) = (0.05, −0.59, 0.80), against +0.13 for one across that. Of the +0.29, −0.57 comes from the electrons with the atoms held, and +0.86 from the atoms' shifts. The harvesting figure e₃₁,f²/ε is up to 0.88 GPa, with the normal along (x, y, z) = (0.00, 0.80, 0.59), where the film's relative permittivity is 10.7.", "In size, the largest longitudinal d is 5.3 pC/N, along c, which is (x, y, z) = (−0.58, 0.00, 0.81). The largest voltage coefficient g of a plate with electrodes on its faces, which is d over the free crystal's permittivity, both along its normal, is 57.5 mV m/N, along (x, y, z) = (−0.54, 0.00, 0.84). The largest shear coefficient of any cut is 7.9 pC/N in size, with the field along (x, y, z) = (−0.97, 0.00, 0.25), and the shear in a plane that contains the field. The hydrostatic coefficient, which is the polarisation that an equal pressure on all sides gives, is 1.3 pC/N in size."]}, "run_times": {"this_property": ["r²SCAN DFPT Γ-point phonons, permittivity and Born charges with their ground state (8 atoms, 128 k-points, 432-point k-mesh for the density and further k-points of its own for the field's response): 1.8 min on 16 vCPUs (AMD EPYC).", "r²SCAN single point with Berry-phase polarisation, 9 runs (8 atoms, 180 k-points): 18 to 36 s each on 4 vCPUs (AMD EPYC), summing to 4.1 min.", "Together these used 45 vCPU-minutes."]}}